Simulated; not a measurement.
{"formula": "Bi2Nb3Se6", "space_group": "P6_3/mcm", "property": "relaxed structure and formation energy", "method": {"name": "r²SCAN+rVV10", "program": "our DFT code"}, "notes": ["A learned potential took the relaxation's first steps, and DFT finished it. No distortion of lower symmetry was looked for, except any that an order of spins or orbitals brings, so the crystal may be unstable against one.", "The hull is built from a list of measured and predicted phases of these elements, in the same method. Most of those were relaxed by a learned potential and then loosely by DFT, which in a few left the potential's cell as it was.", "In our tests the cohesive energies of 22 transition metals missed by 0.4 eV per atom on average, and a compound carries its elements' errors in proportion.", "Without spin–orbit coupling, which lowers free atoms of Tl, Pb, Bi and Po, the cohesive energy is too high.", "The states at the Fermi level are averaged over about 0.1 eV.", "A label such as Se1 counts that element's sites, in the structure's order.", "The formation energy is relative to rhombohedral Bi, bcc Nb and trigonal Se.", "Our list of phases has no other structure of this formula, so none was compared."], "structure": {"cell": {"a": 5.947, "c": 18.15}, "sites": [["Bi", "4d", "1/3", "2/3", 0], ["Nb", "6g", 0.3235, 0, 0.25], ["Se", "4e", 0, 0, 0.1549], ["Se", "8h", "1/3", "2/3", 0.1602]], "relaxed_in": "r²SCAN+rVV10", "before_relaxation": {"source": "a guess, made by putting other elements into another crystal's structure, and relaxing or resizing it with learned potentials", "space_group": "P6_3/mcm", "cell": {"a": 5.981, "c": 18.171}, "sites": [["Bi", "4d", "1/3", "2/3", 0], ["Nb", "6g", 0.3219, 0, 0.25], ["Se", "4e", 0, 0, 0.1546], ["Se", "8h", "1/3", "2/3", 0.1606]]}}, "values": {"formation_energy_eV_per_atom": -0.817, "energy_above_hull_meV_per_atom": 10, "cohesive_energy_eV_per_atom": 4.6, "band_gap_eV": 0.0, "states_at_fermi_level_per_eV_per_atom": 0.38, "unenhanced_sommerfeld_coefficient_mJ_per_K2_per_mol_of_atoms": 0.9, "density_g_per_cm3": 6.99, "volume_Å3_per_atom": 25.27, "magnetic_order": "none", "formation_energy_with_spin_orbit_eV_per_atom": -0.828, "band_gap_with_spin_orbit_eV": 0.0, "states_at_fermi_level_with_spin_orbit_per_eV_per_atom": 0.39, "dimensions_of_bonding": 3, "is_polar": false, "nearest_neighbours_Å": {"Nb–Se": 2.59, "Bi–Se": 2.91}, "neighbours": {"Bi": "2 Se at 2.91 Å (180° apart) and 3 Bi at 3.43 Å", "Nb": "6 Se at 2.59 Å and 6 Nb (2 at 3.33 and 4 at 3.49 Å) [NbSe₆ trigonal prism]", "Se1": "3 Nb at 2.59 Å", "Se2": "3 Nb at 2.59 Å and 1 Bi at 2.91 Å"}, "lowest_mixture_of_other_formulas": [{"formula": "Nb5Se8", "space_group": "P6_3/mmc", "share_of_atoms": 0.709, "formation_energy_eV_per_atom": -1.054, "structure_is_by_analogy": true}, {"formula": "Bi2Se3", "space_group": "R-3m", "share_of_atoms": 0.182, "formation_energy_eV_per_atom": -0.439, "structure_is_from": "the Materials Project"}, {"formula": "Bi", "share_of_atoms": 0.109}], "energy_above_that_mixture_meV_per_atom": 10}, "notes_on_the_results": {"notes": ["The values with spin–orbit coupling rest on a further run, with no atom moved. All the others leave it out. In our tests on six compounds, our DFT code and VASP differed by 0.01 eV per atom on average in the coupling's effect on the formation energy. The coupling's change in the states at the Fermi level is only rough, above all near a band's edge, since its tetrahedra aren't corrected for the bands' curvature.", "Through its 6 Se, Nb shares edges with 6 Nb. That count leaves out Bi.", "The relaxed crystal is itself among the listed phases, one built by analogy with a form of Bi₂Nb₃S₆.", "No lower state came from starting with parallel or opposed spins. The first, coarse run had moments, which died in the relaxation."], "on_the_method": {"known_error": "On compounds with a large volume per atom in our tests, it missed measured formation enthalpies by 0.06 eV per atom and volumes by 1.7% on average. Its competing phases and elements may have used any of our builds. Put on one zero, their energies agreed within 0.13 meV per atom in nine of ten, but about one magnetic run in fifty ended in another state."}}, "run_times": {"relaxation_and_ground_state": ["The learned potential PET-MAD, first guess at the structure, which DFT may not use (22 atoms): 11 s on 4 vCPUs (AMD EPYC).", "Our DFT code, r²SCAN+rVV10 single point, 2 runs (22 atoms): 23 s (72 k-points, light settings) and 46 s (32 k-points, spin-polarised) on 4 vCPUs (Intel Xeon).", "Our DFT code, r²SCAN+rVV10 single point, 10 runs: from 6 s to 78 s (both of those: 22 atoms, 72 k-points, spin-polarised, light settings) on 16 vCPUs, summing to 5.0 min.", "Our DFT code, r²SCAN+rVV10 relaxation, 2 runs (22 atoms, 98 k-points, spin-polarised, 5 steps): 31 to 60 s each on 16 vCPUs (AMD EPYC).", "Our DFT code, r²SCAN+rVV10 single point with band energies (22 atoms, 147 k-points, bands at 63 k-points): 17 s on 16 vCPUs (AMD EPYC).", "Our DFT code, r²SCAN+rVV10 single point with density of states (22 atoms, 50 k-points, 400-point k-mesh for the density of states): 19 s on 16 vCPUs (Intel Xeon).", "Our DFT code, r²SCAN+rVV10+SOC single point with density of states (22 atoms, 50 k-points, 400-point k-mesh for the density of states): 72 s on 16 vCPUs (Intel Xeon).", "Together these used 2.3 vCPU-hours."]}}